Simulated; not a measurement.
{"formula": "CrCoSi2", "space_group": "P2_1", "property": "magnetic ground state among collinear orders", "method": {"name": "r²SCAN", "program": "dft", "known_error": "On metals of V to Ni other than oxides and halides in our tests, it told rightly whether a magnet has a net moment or is an antiferromagnet in 82 of 96, made strong magnets' net moments 14% too large on average, and gave moments to 13 of 22 that have no magnetic order. Its competing phases and elements may have used any of our builds. Put on one zero, their energies agreed within 0.13 meV per atom in nine of ten, but about one magnetic run in fifty ended in another state."}, "notes": ["The moments are spins alone, and a site's is that within a sphere whose radius is about 0.4 of its atom's shortest bond.", "Moments that are too large can reverse the polarisation's sign, as they do in iron.", "r²SCAN puts the magnetic metals Cr, Fe and Co too low in energy beside many of their compounds, so one that has been made can seem unstable, most of all where that element is among its competing phases.", "In our tests r²SCAN made most magnetic metals' net moments too large, a few by over half. A weak moment can be several times too large, and even a large one may not be real."], "caution": "Some of these results are doubtful; see the notes after them.", "structure": {"cell": {"a": 4.527, "b": 4.415, "c": 4.524, "beta": 90.28}, "sites": [["Cr", "2a", 0.1004, 0, 0.1253], ["Co", "2a", 0.3907, 0.776, 0.6378], ["Si", "2a", 0.094, 0.4817, 0.3588], ["Si", "2a", 0.4146, 0.295, 0.8396]], "relaxed_in": "r²SCAN", "starting_structure": "a calculated one from the Alexandria database"}, "values": {"magnetic_order": "ferromagnetic", "kind_of_order_is_decided_in_this_method": true, "net_moment_μB_per_formula_unit": 0.8, "magnetisation_T": 0.21, "site_moments_μB": {"Cr": 0.75}, "spin_polarisation_at_fermi_level_percent": -37, "list_of_orders": [{"order": "parallel spins", "energy_meV_per_magnetic_atom": 0}, {"order": "spins opposed in none of the Cr–Cr pairs at 2.64 Å, none of the Co–Co pairs at 2.72 Å, all of the Co–Cr pairs at 2.76 Å and all of the Cr–Cr pairs at 4.15 Å (0.4 μB on Co)", "energy_meV_per_magnetic_atom": 13.9}, {"order": "spins opposed in none of the Cr–Cr pairs at 2.64 Å, none of the Co–Co pairs at 2.72 Å, half of the Co–Cr pairs at 2.76 Å and half of the Cr–Cr pairs at 4.15 Å (0.3 μB on Co)", "energy_meV_per_magnetic_atom": 14.3}, {"order": "spins opposed in all of the Cr–Cr pairs at 2.64 Å, none of the Co–Co pairs at 2.72 Å, half of the Co–Cr pairs at 2.76 Å and none of the Cr–Cr pairs at 4.15 Å (0.6 μB on Cr and 0.6 μB on Co)", "energy_meV_per_magnetic_atom": 31}]}, "ground_state": {"method": "r²SCAN", "program": "dft", "energy_above_hull_meV_per_atom": 91}, "notes_on_the_results": {"notes": ["By their coarse meshes of k-points, the list's energies can be several meV off.", "The polarisation is averaged over about 0.1 eV, and is negative since it favours the minority spin.", "This is the lowest state found from 19 collinear starts. The list's distances and energies, per Cr, are from rougher runs with fewer k-points, on the structure relaxed from parallel spins. With the two compared states relaxed and with the full k-points, the best other state (spins opposed in half of the Co–Co pairs at 2.72 Å and half of Co–Cr at 2.76 Å) lies 11.5 meV per Cr higher. The list leaves out further states, from +16.8 up."]}}